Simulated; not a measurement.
{"formula": "GaSiTe3", "space_group": "P-31m", "property": "band gap under pressure", "method": {"name": "r²SCAN+rVV10, from cells of slightly less and more volume with the shape and atoms relaxed, at 0 K", "program": "dft", "known_error": "In our tests of r²SCAN on nine mostly stiff crystals without moments, the gap's dE/d ln V was on average 1.0 eV from the measured one and its dE/dP 7 meV per GPa, though a soft crystal's error per GPa can be many times that."}, "notes": ["Its molecules, chains or layers are only weakly bound to one another, so the modulus, and any slope per GPa, is rough.", "The remaining notes are on the crystal's structure and ground state.", "The ground state's two gaps alone don't show whether spin–orbit coupling has inverted the bands.", "With spin–orbit coupling a gap in r²SCAN+rVV10 is usually too narrow, unless the bands are inverted, so it needn't be nearer the real one than the gap without."], "caution": "Some of these results are doubtful; see the notes after them.", "values": {"gap_slope_with_pressure_meV_per_GPa": -106, "gap_slope_with_log_volume_eV": 2.54, "least_direct_gap_slope_with_log_volume_eV": 0.87, "hydrostatic_bulk_modulus_GPa": 23.9}, "structure": {"cell": {"a": 6.887, "c": 7.111}, "sites": [["Ga", "2c", "1/3", "2/3", 0], ["Si", "2e", 0, 0, 0.1615], ["Te", "6k", 0.3515, 0, 0.2524]], "relaxed_in": "r²SCAN+rVV10", "starting_structure": "a calculated one from the Alexandria database"}, "ground_state": {"method": "r²SCAN+rVV10", "program": "dft", "energy_above_hull_meV_per_atom": 51, "band_gap_eV": 0.31, "band_gap_with_spin_orbit_eV": 0.15, "magnetic_order": "none"}, "notes_on_the_results": {"notes": ["With 1% less and more volume (steps of 0.01 in ln V), and the shape and atoms relaxed, the pressure changes by +0.25 and −0.23 GPa, which is a bulk modulus of 23.9 GPa. Each 1% of volume changes a by 0.14% and c by 0.72%.", "The r²SCAN+rVV10 gap changes by −26 meV when squeezed and by +25 meV when stretched, so dE/d ln V is 2.54 eV and dE/dP is −106.2 meV per GPa.", "The least direct gap changes by −9 meV when squeezed and by +9 meV when stretched, so its dE/d ln V is 0.87 eV and its dE/dP is −36.2 meV per GPa.", "A slope of under 1 eV in the volume is within the method's error, so even its sign is unsure.", "Spin–orbit coupling more than halves the gap in r²SCAN+rVV10, so these values, which leave it out, may be far off.", "The remaining notes are on the crystal's structure and ground state.", "In r²SCAN+rVV10, a gap as narrow as this crystal's is often half the real one, or less."]}, "run_times": {"this_property": ["r²SCAN+rVV10 relaxation in a fixed cell, 5 runs (10 atoms, 150 k-points): from 6 s (1 step) to 13 s (5 steps) on 16 vCPUs (AMD EPYC), summing to 48 s.", "r²SCAN+rVV10 single point with band energies, 3 runs (10 atoms, 96 k-points, bands at 35 k-points): 11 to 13 s each on 4 vCPUs (AMD EPYC), summing to 36 s.", "Together these used 15 vCPU-minutes."]}}